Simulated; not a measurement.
{"formula": "ZrCuGaAl", "space_group": "Pmmm", "property": "optical response and colour of a metal", "method": {"name": "r²SCAN", "program": "dft", "known_error": "In our tests on 21 metals, its reflectance near 633 nm missed the measured one by 4 percentage points in the median, but by 19 to 28 in copper, TiN and AuAl₂, and in an earlier test by 38 in VN."}, "notes": ["The spectrum is that of independent particles, without local fields or spin–orbit coupling. The free electrons' damping isn't calculated, but taken as 0.1 eV. The transitions between bands are smeared by 0.1 eV, and their lifetimes, which would smooth peaks and dips, are left out.", "A reflectance is a flat surface's at normal incidence, and the colour is that of its mirror reflection in daylight. They and ε are means over polarisations. The film is free-standing and has that mean ε, and the sunlight is AM1.5G. The sphere is far smaller than the wavelength, and a value for a range is a mean over photon energy. The dip is the lowest clear local minimum from 390 to 750 nm, and its place is only rough.", "r²SCAN puts the filled d bands of Cu too high, so any transitions from them begin too low, in a true metal by some tenths of an eV.", "The lowest plasmon is taken as the first energy at which ε₁ rises through zero with an ε₂ under 2, or under 5 if that zero is sharp. The strongest peak of energy loss can lie far higher. Over 8 eV ε₁ often grazes zero, so the plasmon can be many eV wide, and another zero could have counted. Its energy hasn't been tested against measurement."], "values": {"unscreened_plasma_energy_of_free_electrons_eV": 4.95, "least_unscreened_plasma_energy_over_polarisations_eV": 4.58, "polarisation_of_plasmon_and_onset": "along a", "lowest_plasmon_eV": 15.92, "interband_onset_eV": null, "reflectance_percent": {"450 nm": 50, "550 nm": 44, "633 nm": 45, "650 nm": 45}, "permittivity_at_633_nm": {"ε1": 5.6, "ε2": 15}, "dip_in_reflectance": {"wavelength_nm": 570, "reflectance_percent": 44}, "interband_ε2": {"0.5 eV": 23, "0.75 eV": 22, "1 eV": 22, "1.25 eV": 19, "1.5 eV": 16, "2 eV": 15, "3 eV": 16, "5 eV": 12}, "colour_CIELAB": {"L*": 73, "a*": 1, "b*": -5, "C*": 5}, "sunlight_absorbed_by_an_opaque_piece_percent": 47, "daylight_through_a_10_nm_film_percent": 27, "width_of_hyperbolic_range_eV": 0.0, "absorption_of_a_small_sphere_in_water_um2_per_um3": {"400 to 700 nm": 13, "700 to 1350 nm": 7.2}, "mean_interband_ε2_from_800_to_2500_nm": 20}, "structure": {"cell": {"a": 3.968, "b": 3.968, "c": 4.082}, "sites": [["Zr", "1a", 0, 0, 0], ["Cu", "1g", 0, 0.5, 0.5], ["Ga", "1f", 0.5, 0.5, 0], ["Al", "1d", 0.5, 0, 0.5]], "relaxed_in": "r²SCAN", "starting_structure": "a calculated one from the Alexandria database"}, "ground_state": {"method": "r²SCAN", "program": "dft", "energy_above_hull_meV_per_atom": 64, "magnetic_order": "none"}, "notes_on_the_results": {"notes": ["The free electrons' plasma energy is 4.95 eV (5.4 along a, 4.9 along b and 4.6 along c). The plasmon is given for light polarised along a, where the crystal conducts best. That polarisation's ε₁ first rises through zero at 1.57 eV, but with an ε₂ of 17 that is too damped to count as a plasmon. The lowest zero that is sharp, or has little loss, is the plasmon at 15.92 eV.", "Up to 8 eV, the mean ε₂ of the transitions between bands has a local peak of 19 at 2.6 eV. For light polarised along a, the ε₂ of the transitions between bands is already over 1 at 0.3 eV, the lowest energy that is looked at, so no onset is given. A clear window, in which it stays under 1 just above the plasmon, is looked for only where the plasmon lies under 5 eV.", "At 633 nm, depending on the polarisation, it reflects 44% along a, 47% along b and 43% along c, a contrast of 4 points.", "The absorption of a small sphere of it in water has no strong, clear peak between 0.5 and 5 eV, but rises to 40 μm² per μm³ by 5 eV. The sphere's plasmon needs ε₁ near −3.5 and a small ε₂.", "From 3.69 eV to 4.72 eV, ε₁ is negative for one polarisation and positive for another, and that is the widest of several such stretches. But to count as hyperbolic it has to be larger in size than ε₂ in both, and no such range is 0.05 eV wide. Within that stretch it comes nearest at 4.28 eV, where ε is 1.0 + 14i along a, 1.8 + 12i along b and −1.8 + 11i along c."]}, "run_times": {"this_property": ["r²SCAN single point with independent-particle optics (4 atoms, 896 k-points, 448-point k-mesh for the optics, 50 bands, k·p interpolation between the k-points): 40 s on 4 vCPUs (AMD EPYC)."]}}